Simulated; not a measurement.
{"formula": "Pd6Au5Al", "space_group": "Immm", "property": "Mössbauer parameters", "of": {"nucleus": "197Au"}, "method": {"name": "r²SCAN", "program": "dft", "known_error": "Those of linear gold(I) were 11 to 38% too small, and those of square-planar gold(III) up to 1.9 mm/s off, most of all where the measured one is near zero."}, "notes": ["Spin–orbit coupling is left out, which can move the gradients at and beside Au. In our tests it moved some heavy elements' by next to nothing, and Bi's in Bi₂Se₃ by over half."], "values": {"sites": {"Au1": {"isomer_shift_mm_per_s": null, "quadrupole_splitting_mm_per_s": -0.48, "Vzz_1e21_V_per_m2": -4.17, "asymmetry": 0.74, "Vzz_axis": "along c"}, "Au2": {"isomer_shift_mm_per_s": null, "quadrupole_splitting_mm_per_s": 0.29, "Vzz_1e21_V_per_m2": 2.75, "asymmetry": 0.18, "Vzz_axis": "along b"}, "Au3": {"isomer_shift_mm_per_s": null, "quadrupole_splitting_mm_per_s": -0.51, "Vzz_1e21_V_per_m2": -4.85, "asymmetry": 0.01, "Vzz_axis": "along a"}}}, "structure": {"cell": {"a": 4.318, "b": 6.933, "c": 12.757}, "sites": [["Pd", "4g", 0, 0.2823, 0], ["Pd", "8l", 0, 0.2324, 0.3427], ["Au", "2b", 0, 0.5, 0.5], ["Au", "4i", 0, 0, 0.1598], ["Au", "4j", 0.5, 0, 0.3189], ["Al", "2c", 0.5, 0.5, 0]], "relaxed_in": "r²SCAN", "starting_structure": "a calculated one from the Alexandria database"}, "ground_state": {"method": "r²SCAN", "program": "dft", "energy_above_hull_meV_per_atom": 0, "magnetic_order": "none"}, "notes_on_the_results": {"notes": ["The parameters are for atoms at rest. Velocities are for the γ ray of 77.3 keV. The splitting has the sign of eQVzz, for the ground level's tabulated quadrupole moment Q of +547 mb (Stone, IAEA, INDC(NDS)-0833, 2021). A site's number counts its element's sites in the structure's order.", "At Au1 the isomer shift comes out as +0.48 mm/s.", "At Au2 the isomer shift comes out as +0.46 mm/s.", "At Au3 the isomer shift comes out as +1.01 mm/s.", "By Löwdin's projections in the DFT code, Au1's d orbitals hold 9.74 electrons, and dxy + dx²−y² − (dxz + dyz)/2 − dz² is 0.00, with z along the axis of Vzz; Au2's d orbitals hold 9.75 electrons, and dxy + dx²−y² − (dxz + dyz)/2 − dz² is 0.00, with z along the axis of Vzz; Au3's d orbitals hold 9.73 electrons, and dxy + dx²−y² − (dxz + dyz)/2 − dz² is +0.02, with z along the axis of Vzz. These counts move charge from anions to cations, so they compare only between sites with like neighbours, and to about 0.03 electron. A positive imbalance makes Vzz more positive, but uneven p orbitals, which aren't counted, often outweigh it.", "The isomer shift is against a source in Pt, from the density at the nucleus by a straight line that is fitted to the measured shifts of 12 sites. It misses those by nearly a fifth of their range, so the shift isn't given as a value."]}, "run_times": {"this_property": ["r²SCAN single point with electric field gradients (12 atoms, 1,080 k-points): 2.4 min on 4 vCPUs (Intel Xeon).", "r²SCAN single point with electric field gradients on a coarser k-mesh as a check (12 atoms, 480 k-points): 60 s on 4 vCPUs (Intel Xeon).", "r²SCAN single point (12 atoms, 480 k-points): 15 s on 16 vCPUs (AMD EPYC).", "Together these used 18 vCPU-minutes."]}}